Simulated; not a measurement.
{"formula": "BaSe2", "space_group": "C2/c", "property": "Seebeck coefficient against doping and temperature", "of": {"carriers": "electrons"}, "method": {"name": "Boltzmann equation at a constant relaxation time, on HSE06's bands with spin–orbit coupling, as our own script fitted them to its levels and r²SCAN's", "program": "The DFT code and BoltzTraP2 26.3.1", "known_error": "In our tests on 16 doped crystals with gaps under 1 eV in r²SCAN, it missed 66 measured coefficients by 20 μV/K in the median, and nine in ten by under 70. Our checks add no k-points between the lines that a note describes, so a value can occasionally be off by several times what they show, above all where many bands cross near an edge, as in a supercell."}, "notes": ["Each mass is that of one parabolic band with as many electrons and the same conductivity or Seebeck coefficient.", "While one sign of carrier conducts, the coefficient depends on how the relaxation time changes with energy, and not on its length. The second set of values has scattering in proportion to the density of states, which in doped crystals missed measurements by more, nearly always falling short, and sometimes had the wrong sign.", "The highest power factor is sought among the dopings of 10¹⁷ to 10²¹ per cm³ that give the coefficient the carriers' own sign, and leave the Fermi level within 0.5 eV of the gap.", "Doping only moves the Fermi level in the static crystal's bands, which is crude at 10²¹ per cm³. Phonon drag and polarons are left out, and whether the crystal can be so doped or so heated isn't calculated."], "caution": "Some of these results are doubtful; see the notes after them.", "structure": {"cell": {"a": 9.775, "b": 4.915, "c": 9.314, "beta": 117.87}, "sites": [["Ba", "4e", 0, 0.1279, 0.25], ["Se", "8f", 0.1567, 0.3711, 0.0271]], "relaxed_in": "r²SCAN+rVV10", "starting_structure": "a measured one from the Crystallography Open Database"}, "values": {"net_doping_per_cm3": [1e+18, 1e+19, 1e+20, 1e+21], "seebeck_coefficient_microvolt_per_K": {"300 K": [-588, -401, -242, -76], "600 K": [-703, -505, -309, -112], "900 K": [-733, -535, -336, -134]}, "seebeck_coefficient_with_scattering_by_density_of_states_microvolt_per_K": {"300 K": [-395, -206, -76, -98], "600 K": [-591, -396, -227, -130], "900 K": [-694, -497, -310, -153]}, "seebeck_coefficient_by_axis_microvolt_per_K": {"best conducting": {"300 K": [-597, -408, -246, -76], "600 K": [-705, -507, -311, -112], "900 K": [-734, -536, -338, -134]}, "second": {"300 K": [-568, -382, -233, -75], "600 K": [-697, -499, -305, -111], "900 K": [-730, -532, -334, -132]}, "third": {"300 K": [null, null, null, null], "600 K": [null, null, null, null], "900 K": [null, null, null, null]}}, "conductivity_over_relaxation_time_1e18_per_ohm_m_s": {"300 K": [0.1, 1.0, 9.9, 95], "600 K": [0.096, 0.96, 9.6, 92], "900 K": [0.093, 0.93, 9.3, 89]}, "conductivity_over_relaxation_time_by_axis_1e18_per_ohm_m_s": {"best conducting": {"300 K": [0.23, 2.3, 23, 230], "600 K": [0.23, 2.3, 23, 220], "900 K": [0.22, 2.2, 22, 210]}, "second": {"300 K": [0.068, 0.67, 6.2, 57], "600 K": [0.059, 0.59, 5.8, 55], "900 K": [0.056, 0.56, 5.6, 53]}, "third": {"300 K": [null, null, null, null], "600 K": [null, null, null, null], "900 K": [null, null, null, null]}}, "undoped_seebeck_coefficient_microvolt_per_K": {"900 K": -767}, "undoped_seebeck_coefficient_with_scattering_by_density_of_states_microvolt_per_K": {"900 K": -889}, "undoped_seebeck_coefficient_by_axis_microvolt_per_K": {"best conducting": {"900 K": -813}, "second": {"900 K": -654}, "third": {"900 K": null}}, "undoped_conductivity_over_relaxation_time_1e18_per_ohm_m_s": {"900 K": 0.002}, "undoped_conductivity_over_relaxation_time_by_axis_1e18_per_ohm_m_s": {"best conducting": {"900 K": 0.0047}, "second": {"900 K": 0.0013}, "third": {"900 K": null}}, "undoped_carriers_of_each_sign_per_cm3": {"900 K": 1.9e+16}, "fermi_level_above_the_conduction_band_bottom_eV": {"300 K": [-0.08, -0.01, 0.06, 0.17], "600 K": [-0.25, -0.13, -0.01, 0.16], "900 K": [-0.44, -0.26, -0.08, 0.15]}, "conductivity_mass_in_electron_masses": {"300 K": [0.28, 0.28, 0.28, 0.3], "600 K": [0.29, 0.29, 0.29, 0.31], "900 K": [0.3, 0.3, 0.3, 0.32]}, "seebeck_mass_in_electron_masses": {"300 K": [2.1, 2.3, 3.0, 2.6], "600 K": [2.5, 2.5, 2.5, 2.1], "900 K": [2.1, 2.1, 2.1, 1.7]}, "highest_power_factor_over_relaxation_time_1e10_W_per_m_K2_s": {"300 K": 82, "600 K": 140, "900 K": 180}, "doping_at_that_power_factor_per_cm3": {"300 K": 4e+20, "600 K": 5e+20, "900 K": 6e+20}, "seebeck_coefficient_at_that_power_factor_microvolt_per_K": {"300 K": -148, "600 K": -176, "900 K": -182}, "gap_of_these_bands_eV": 1.58}, "ground_state": {"method": "r²SCAN+rVV10", "program": "dft", "energy_above_hull_meV_per_atom": 11, "magnetic_order": "none"}, "notes_on_the_results": {"notes": ["The bands are r²SCAN's, corrected by a fit to HSE06's own levels at 47 k-points. Near the edges the fit misses a point that is left out of it by about 4 meV, on average.", "The bands have a gap of 1.58 eV, against a gap of 1.00 eV in r²SCAN with spin–orbit coupling.", "Within 0.3 eV of their bottom, the conduction bands have minima at the zone-boundary point k = (1, 0, 0) (one valley), at the zone-boundary point k = (0.5, 0.5, −0.5) (2 valleys, 0.08 eV higher) and at the zone-boundary point k = (1, 0, −0.5) (one valley, 0.17 eV higher). Here k is in the reciprocal axes of the conventional cell. Valleys with a barrier of under 15 meV between them count as one. Where two bands cross, the interpolation can make the crossing look like a valley.", "The sums count the calculated bands' states within 1.2 eV of the band edges, with BoltzTraP2's limit on the Fermi function's argument (fd._FD_XMAX) set to 60. For the second set, our script finds the mean squared velocity at each energy in bins of 0.005 meV, on up to eight randomly shifted k-meshes.", "BoltzTraP2 interpolated the bands from 5,114 k-points that symmetry leaves distinct, and misses further points near the edges by about 1 meV. The crystal's lattice planes lie up to 8.2 Å apart, so each k-point near a band edge was put on a line of 16 across the zone, at right angles to those planes. As a check, the sums were repeated with lines of half as many, and with a Fourier series that is smoother from one line to the next, each time with other random shifts. That changes the given tables of Seebeck coefficients and conductivities by 5% or less, with a coefficient's size taken as at least 86 μV/K and at most 500. Any that it changes by over 5%, or doesn't give, is null, as is an axis's coefficient wherever its conductivity is. So is any mass or power factor that rests on one, or itself changes by over 10%, or whose best doping isn't settled. The values along an axis are null wherever it conducts under 2% as well as the best, since the fit's errors of a few meV can exceed the bands' own dispersion along it.", "The undoped values hang on the gap, and the coefficient above all on the assumption that electrons and holes have the same relaxation time. At 900 K they hold only for a perfect crystal, since a real one's defects can outnumber so few carriers. At 300 and 600 K so few carriers cross the gap that they aren't given.", "The values without an axis are for grains of all orientations side by side. In so low a symmetry the axes are the conductivity's principal ones, which are found anew at each doping and temperature. It can conduct under 5% as well along the third as it does at best, so the coefficient there is of little use.", "The remaining notes are on the crystal's structure and ground state.", "At its size, the gap in r²SCAN+rVV10 is typically 20 to 40% too narrow, by our tests, and can be under half the real one."]}, "run_times": {"this_property": ["r²SCAN single point, 2 runs (6 atoms): 7 s (60 k-points) and 14 s (240 k-points) on 4 vCPUs (AMD EPYC).", "r²SCAN single point with band energies, 4 runs (6 atoms, 60 k-points): from 6 s (bands at 15 k-points) to 15 s (bands at 103 k-points) on 4 vCPUs (AMD EPYC), summing to 40 s.", "r²SCAN+SOC single point with band energies, 34 runs (6 atoms, 60 k-points): from 7 s (bands at 9 k-points) to 78 s (bands at 172 k-points) on 16 vCPUs, summing to 26 min.", "Gaussian-process model of a hybrid's correction to the bands, 3 runs: 2 s each on 4 vCPUs (AMD EPYC), summing to 6 s.", "HSE06+SOC single point with band energies, 2 runs (6 atoms, 25 k-points, light settings): 78 s (bands at 17 k-points) and 1.9 min (bands at 21 k-points) on 16 vCPUs (AMD EPYC).", "BoltzTraP2, band interpolation and Boltzmann transport, 3 runs (6 atoms, 6 bands): from 3.2 min (2,562 irreducible k-points) to 6.9 min (5,114 irreducible k-points) on 16 vCPUs (AMD EPYC), summing to 14 min.", "BoltzTraP2, band interpolation and search for valleys (6 atoms, 6 bands, 636 irreducible k-points): 29 s on 4 vCPUs (AMD EPYC).", "Together these used 12 vCPU-hours."]}}